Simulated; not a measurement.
{"series": "Sb in the voids of amorphous mononitrides", "what_changes": "the metal", "about": "These values are gathered from the members' own records, and the series may have further members that aren't given here. A pair of members is compared in the methods that have both. The methods disagree on it if two put it in opposite orders, each by more than any stated margin, and it's otherwise too close to tell if one is within that margin. Signs are counted likewise. A percentage is null where the mean size is within the margin. Agreement between methods doesn't show that they're right.", "quantities": [{"quantity": "the mean solution energy of an extra atom that was put into a void, against its element, in eV", "methods_and_checks": ["Plane-wave PAW DFT, on paths that a learned potential proposed, in cells of 100 to 120 atoms that learned potentials quenched. The other methods are single points on them, and PBEsol's and RPBE's are scaled to their own volumes. This missed its check. It rests on three loose measurements of Cu's activation energy, with a mark of 25% on average. The last probably includes the energy of solution, and our mean top over the element is 58% under it. We found no value that we could use for amorphous Ta–N, Ta–Si–N, Ti–Si–N, W–N or a carbide. In 32 scored cases in metallic glasses the same barrier was on average 53% off, and too low in all. So these single hops' barriers and rates shouldn't be taken for those of long-range diffusion. No solution energy was checked. Sites differ, so in nitrides and carbides a case's mean solution energy has a standard error of about 0.24 eV (34% of its typical size), and its mean barrier one of 0.23 eV (18%). In other hosts those are 0.16 eV (26%) and 0.18 eV (16%)."]}, {"quantity": "the mean barrier of the lowest single hop that was found from where it came to rest, in eV", "methods_and_checks": ["Plane-wave PAW DFT, on paths that a learned potential proposed, in cells of 100 to 120 atoms that learned potentials quenched. The other methods are single points on them, and PBEsol's and RPBE's are scaled to their own volumes. This missed its check. It rests on three loose measurements of Cu's activation energy, with a mark of 25% on average. The last probably includes the energy of solution, and our mean top over the element is 58% under it. We found no value that we could use for amorphous Ta–N, Ta–Si–N, Ti–Si–N, W–N or a carbide. In 32 scored cases in metallic glasses the same barrier was on average 53% off, and too low in all. So these single hops' barriers and rates shouldn't be taken for those of long-range diffusion. No solution energy was checked. Sites differ, so in nitrides and carbides a case's mean solution energy has a standard error of about 0.24 eV (34% of its typical size), and its mean barrier one of 0.23 eV (18%). In other hosts those are 0.16 eV (26%) and 0.18 eV (16%)."], "members": [{"member": "amorphous TiN", "note": "In 1 of 4 places it took a host atom's site. Its record has doubts on 3 of 4 places.", "r²SCAN": 2.28, "PBEsol": 2.23, "RPBE": 1.99}, {"member": "amorphous VN"}, {"member": "amorphous NbN", "note": "In 2 of 6 places it took a host atom's site. Its record has doubts on 3 of 6 places.", "r²SCAN": 2.43, "PBEsol": 2.33, "RPBE": 2.31}, {"member": "amorphous MoN", "note": "In 1 of 6 places it took a host atom's site. Its record has doubts on 3 of 6 places.", "PBEsol": 2.1, "RPBE": 1.97}, {"member": "amorphous TaN", "note": "In 1 of 6 places it took a host atom's site. Its record has doubts on 2 of 6 places.", "r²SCAN": 3.24, "PBEsol": 3.31, "RPBE": 2.91}, {"member": "amorphous WN", "note": "Its record has doubts on 2 of 6 places.", "PBEsol": 2.26, "RPBE": 2.23}]}, {"quantity": "the mean energy at that hop's top, against the guest's element, in eV", "methods_and_checks": ["Plane-wave PAW DFT, on paths that a learned potential proposed, in cells of 100 to 120 atoms that learned potentials quenched. The other methods are single points on them, and PBEsol's and RPBE's are scaled to their own volumes. This missed its check. It rests on three loose measurements of Cu's activation energy, with a mark of 25% on average. The last probably includes the energy of solution, and our mean top over the element is 58% under it. We found no value that we could use for amorphous Ta–N, Ta–Si–N, Ti–Si–N, W–N or a carbide. In 32 scored cases in metallic glasses the same barrier was on average 53% off, and too low in all. So these single hops' barriers and rates shouldn't be taken for those of long-range diffusion. No solution energy was checked. Sites differ, so in nitrides and carbides a case's mean solution energy has a standard error of about 0.24 eV (34% of its typical size), and its mean barrier one of 0.23 eV (18%). In other hosts those are 0.16 eV (26%) and 0.18 eV (16%)."]}]}